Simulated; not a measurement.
{"film": "amorphous GeSe₂", "guest": "Li", "charge": "+1", "method": "Plane-wave PAW DFT in our DFT code, at Γ, in fixed periodic cells with one added atom of the guest. Many starts were proposed by a learned potential, and r²SCAN found every structure here, with a cutoff of 330 eV, coarse grids and a held total spin. Energies are single points at those structures, with a free spin and the program's search for lower electronic states, in r²SCAN, r²SCAN+rVV10 and PBEsol at 570 eV, and in HSE06 and DD-PBE0 at 510 eV. (The cutoffs are smooth, and the program's warnings quote their upper ends, 10% higher.) Another method may prefer another site, spin or path than r²SCAN's. DD-PBE0 is PBE0 with 1/ε∞ of exact exchange, here 0.18. A full shell with a wide gap was tested for a magnetic state only in r²SCAN. There is no spin–orbit coupling, and no thermal or zero-point term. A cell's highest filled and lowest empty Kohn–Sham levels are given where they lie at the guest, shifted for its images, which can put them outside the gap.", "cells": "The film is modelled by 6 periodic cells, with no surface, which were chosen from 10 for a low energy and a wide gap. First a learned NEP potential quenched them from the melt at a median rate of about 0.5 K/ps under 0.3 GPa, and the learned PET-MAD-S 1.6 annealed those. r²SCAN, in an earlier build of our DFT code, then aged each by keeping whichever of over 100 local disturbances lowered it, and r²SCAN+rVV10 relaxed it to zero stress. This record uses 3 of them. ", "check_against_measurements": "This film and charge haven't been checked. In the method's main check, which it missed, singly charged ions' barriers in SiO₂ and As₂Se₃ were about a quarter too low. Six looser comparisons were from 56% too low to 31% too high, and four disputed or doubtful measurements were missed by factors of 2 to 9.", "known_errors": "Cells' barriers scatter by a median 21% of their mean. A missed chain leaves a barrier too high, and a missed site too low. Searched twice as hard from another seed, 11 barriers under 2.8 eV moved by a mean of 7% (37% at worst). Higher ones are usually too high: 11 moved by a mean of 12% (39% at worst), mostly downwards. The RPA, at r²SCAN's structures, differed from 113 full shells' barriers by a mean of 4%, and VASP's r²SCAN from 14 barriers by 1%. In cells four times as large, 9 barriers at charge +1 moved by a mean of 1.4%, and 3 other saddles weren't found again. Real films have rarer and deeper traps, and other defects, than a few small cells do.", "film_alone": {"atoms_in_a_cell": {"Ge": 34, "Se": 68}, "density_g_per_cm3": 4.15, "r²SCAN_permittivity_at_Γ_as_a_median_of_three_cells": {"static": 7.86, "optical": 5.7}, "flaws_summed_over_these_cells": {"Ge with 2 bonds": 5, "Ge with 3 bonds": 3, "Se with 3 bonds": 4, "Se with 1 bonds": 1}}, "definitions": "A cell's barrier is the highest top on the lowest chain of hops found that takes the guest from its lowest site to a site at least 10 Å away, and counts from the lowest site. The search, in r²SCAN, pulled the guest from the low sites in many directions, ran elastic bands between some of them, converged the saddles that mattered, and relaxed to both sides of each. The other methods were run only at the first site and r²SCAN's one or two highest tops, so they can miss their own highest. It's that atom's own barrier, with no field and no other defect. The charge is the whole cell's, and the barrier has no correction for its images. The film's strain energy is that of its atoms as they stand, with the guest taken away, over the untouched film. Its lasting change compares the last site with the first, each emptied and relaxed. Two of the film's atoms count as bonded up to 0.33 Å over their covalent radii's sum, unless both are Si, Ge, B or P and they share two or more N, O or C neighbours. A bond is listed as broken or made only if their distance also changes by over 0.5 Å, and a metal's contacts with metals, Si or Ge aren't listed.", "this_charge's_mean_energy_over_the_stablest_at_mid-gap_eV": {"r²SCAN": 0.0, "HSE06": 0.0}, "mean_barrier_eV": {"r²SCAN": 0.58, "r²SCAN+rVV10": 0.57, "PBEsol": 0.54, "HSE06": 0.63, "DD-PBE0": 0.61}, "methods_spread_percent_of_r²SCAN's": 16, "methods_agree_on_the_cells'_order": true, "rates": {"about": "log₁₀ of the rate a second of such a move, from each method's mean barrier, with an assumed prefactor of 10¹³ a second, no field, and the film and the charge unchanged. An error of 0.2 eV is 1.5 powers of ten at 400 °C.", "100 °C": {"r²SCAN": 5.2, "r²SCAN+rVV10": 5.3, "PBEsol": 5.7, "HSE06": 4.5, "DD-PBE0": 4.8, "r²SCAN's_slowest_and_fastest_cells": [3.5, 7.2]}, "400 °C": {"r²SCAN": 8.7, "r²SCAN+rVV10": 8.7, "PBEsol": 9.0, "HSE06": 8.3, "DD-PBE0": 8.4, "r²SCAN's_slowest_and_fastest_cells": [7.7, 9.8]}}, "by_cell": {"cell 1": {"search": "143 pulls and 12 bands met 43 sites and 10 converged saddles, in 5,434 force calls, of which the last 3,737 gained little or nothing.", "barrier_eV": {"r²SCAN": 0.43, "r²SCAN+rVV10": 0.42, "PBEsol": 0.38, "HSE06": 0.47, "DD-PBE0": 0.45}, "r²SCAN": {"lowest_site": {"film's_bonds_changed": "none", "neighbours_Å": "Se 2.49, Se 2.63, Se 2.75, Se 2.83, Se 2.91", "guest's_Bader_charge_e": 0.9, "cell's_moment_μB": 0, "film's_strain_energy_eV": 0.05, "atoms_within_3.6_Å_of_the_guest_xyz": "Se 1.03 2.10 0.85; Se 0.09 -2.53 -0.69; Se -2.60 0.19 0.90; Se 1.88 0.01 -2.12; Se 1.54 -1.05 2.24; Ge 2.04 -2.84 0.79"}, "highest_top": {"distance_from_the_lowest_site_Å": 5.4, "film's_bonds_changed_since_then": "none", "neighbours_Å": "Se 2.50, Se 2.63, Se 2.76, Ge 3.00, Ge 3.04", "guest's_Bader_charge_e": 0.9, "cell's_moment_μB": 0, "film's_strain_energy_eV": 0.13, "atoms_within_3.6_Å_of_the_guest_xyz": "Se -0.50 -1.68 1.79; Se 2.03 1.47 -0.80; Se -1.76 1.88 -0.99; Ge 0.23 1.90 -2.31; Ge -2.77 -0.91 0.87; Se 1.38 -2.56 -1.48; Se -2.42 -1.82 -1.46; Ge 0.29 -3.47 0.44"}, "hops": [{"top_eV": 0.38, "neighbours_at_the_top_Å": "Se 2.40, Se 2.51, Se 2.71, Se 3.01", "next_site_eV": 0.07, "neighbours_there_Å": "Se 2.49, Se 2.59, Se 2.62, Se 2.64", "guest_moves_Å": 3.1, "film's_largest_move_Å": 2.0}, {"top_eV": 0.43, "neighbours_at_the_top_Å": "Se 2.50, Se 2.63, Se 2.76, Ge 3.00, Ge 3.04", "next_site_eV": 0.06, "neighbours_there_Å": "Se 2.62, Se 2.67, Se 2.74, Se 2.79, Se 3.00", "guest_moves_Å": 5.5, "film's_largest_move_Å": 2.0, "lesser_sites_passed": 2}, {"top_eV": 0.35, "neighbours_at_the_top_Å": "Se 2.50, Se 2.57, Se 2.58", "next_site_eV": 0.23, "neighbours_there_Å": "Se 2.56, Se 2.62, Se 2.67, Se 2.68, Se 2.72, Ge 3.04, Ge 3.06", "guest_moves_Å": 3.3, "film's_largest_move_Å": 0.5, "lesser_sites_passed": 1}], "film's_bonds_changed_at_the_end": "none", "lasting_change_in_the_film_eV": 0.0}}, "cell 2": {"search": "95 pulls and 3 bands met 43 sites and 10 converged saddles, in 4,596 force calls, of which the last 3,726 gained little or nothing.", "barrier_eV": {"r²SCAN": 0.6, "r²SCAN+rVV10": 0.59, "PBEsol": 0.53, "HSE06": 0.62, "DD-PBE0": 0.61}, "r²SCAN": {"lowest_site": {"film's_bonds_changed": "none", "neighbours_Å": "Se 2.58, Se 2.61, Se 2.72, Se 2.96", "guest's_Bader_charge_e": 0.9, "cell's_moment_μB": 0, "film's_strain_energy_eV": 0.13, "atoms_within_3.6_Å_of_the_guest_xyz": "Se -1.29 -2.20 -0.40; Se -1.50 1.60 1.40; Se 1.59 -1.03 1.95; Se 1.03 1.25 -2.47"}, "highest_top": {"distance_from_the_lowest_site_Å": 9.3, "film's_bonds_changed_since_then": "none", "neighbours_Å": "Se 2.60, Se 2.73", "guest's_Bader_charge_e": 0.92, "cell's_moment_μB": 0, "film's_strain_energy_eV": 0.15, "atoms_within_3.6_Å_of_the_guest_xyz": "Se -1.88 0.10 1.80; Se -1.95 0.36 -1.87; Se 1.19 1.74 -2.32; Ge -0.95 2.52 -1.78; Ge -1.17 2.37 2.12; Ge -3.42 0.55 0.01; Se 1.03 1.81 2.77"}, "hops": [{"top_eV": 0.46, "neighbours_at_the_top_Å": "Se 2.51, Se 2.64, Se 2.73, Se 2.84, Ge 3.00, Ge 3.04, Se 3.08", "next_site_eV": 0.16, "neighbours_there_Å": "Se 2.50, Se 2.67, Se 2.69, Se 2.77", "guest_moves_Å": 4.2, "film's_largest_move_Å": 0.9, "lesser_sites_passed": 2}, {"top_eV": 0.34, "neighbours_at_the_top_Å": "Se 2.60, Se 2.74, Se 3.05", "next_site_eV": 0.17, "neighbours_there_Å": "Se 2.53, Se 2.62, Se 2.67", "guest_moves_Å": 4.5, "film's_largest_move_Å": 0.7, "lesser_sites_passed": 2}, {"top_eV": 0.6, "neighbours_at_the_top_Å": "Se 2.60, Se 2.73", "next_site_eV": 0.46, "neighbours_there_Å": "Se 2.58, Se 2.61, Se 2.64", "guest_moves_Å": 3.8, "film's_largest_move_Å": 0.2}], "film's_bonds_changed_at_the_end": "none", "lasting_change_in_the_film_eV": 0.0}}, "cell 3": {"search": "128 pulls and 5 bands met 59 sites and 22 converged saddles, in 6,624 force calls, of which the last 3,885 gained little or nothing.", "barrier_eV": {"r²SCAN": 0.71, "r²SCAN+rVV10": 0.69, "PBEsol": 0.7, "HSE06": 0.81, "DD-PBE0": 0.78}, "r²SCAN": {"lowest_site": {"film's_bonds_changed": "none", "neighbours_Å": "Se 2.52, Se 2.53, Se 2.57, Se 2.61, Ge 2.84", "guest's_Bader_charge_e": 0.88, "cell's_moment_μB": 0, "highest_filled_level": {"share_on_the_guest": 0.01}, "film's_strain_energy_eV": 0.23, "atoms_within_3.6_Å_of_the_guest_xyz": "Se 1.14 1.80 -1.34; Se 0.61 -2.10 -1.27; Se -2.41 -0.17 0.86; Se 1.31 0.18 2.25; Ge 2.50 1.28 0.36; Ge -1.61 -2.31 -2.06; Se -3.16 -0.62 -1.33; Ge -2.53 2.27 0.86"}, "highest_top": {"distance_from_the_lowest_site_Å": 10.8, "film's_bonds_changed_since_then": "none", "neighbours_Å": "Se 2.56, Se 2.62, Se 2.65, Se 2.73", "guest's_Bader_charge_e": 0.9, "cell's_moment_μB": 0, "film's_strain_energy_eV": 0.22, "atoms_within_3.6_Å_of_the_guest_xyz": "Se 2.20 0.97 0.89; Se -2.44 -0.25 -0.93; Se 1.19 -0.05 -2.37; Se -0.41 -2.00 1.82; Ge 3.22 0.50 -1.21"}, "hops": [{"top_eV": 0.4, "neighbours_at_the_top_Å": "Se 2.38, Se 2.50", "next_site_eV": 0.24, "neighbours_there_Å": "Se 2.43, Se 2.65, Se 2.67, Se 2.69", "guest_moves_Å": 4.1, "film's_largest_move_Å": 0.7, "lesser_sites_passed": 1}, {"top_eV": 0.45, "neighbours_at_the_top_Å": "Se 2.35, Se 2.45, Se 2.47, Se 3.05", "next_site_eV": 0.19, "neighbours_there_Å": "Se 2.40, Se 2.49, Se 2.50, Se 2.72", "guest_moves_Å": 2.2, "film's_largest_move_Å": 0.7}, {"top_eV": 0.58, "neighbours_at_the_top_Å": "Se 2.38, Se 2.39, Se 2.50, Se 2.70, Ge 2.72, Ge 3.00", "next_site_eV": 0.22, "neighbours_there_Å": "Se 2.59, Se 2.74, Se 2.82, Se 2.86, Se 2.89", "guest_moves_Å": 4.6, "film's_largest_move_Å": 0.5, "lesser_sites_passed": 1}, {"top_eV": 0.58, "neighbours_at_the_top_Å": "Se 2.70, Se 2.72, Se 2.98", "next_site_eV": 0.41, "neighbours_there_Å": "Se 2.70, Se 2.72, Se 2.81, Se 2.92", "guest_moves_Å": 4.6, "film's_largest_move_Å": 0.5}, {"top_eV": 0.71, "neighbours_at_the_top_Å": "Se 2.56, Se 2.62, Se 2.65, Se 2.73", "next_site_eV": 0.55, "neighbours_there_Å": "Se 2.63, Se 2.63, Se 2.74, Se 2.76", "guest_moves_Å": 4.3, "film's_largest_move_Å": 0.5, "lesser_sites_passed": 2}], "film's_bonds_changed_at_the_end": "none", "lasting_change_in_the_film_eV": 0.0}}}, "doubts": ["Some of these results are doubtful; see the notes after them."], "notes_on_the_results": {"doubts": ["At the lowest site in cell 1, the guest binds to or undoes a flaw of the cell's own (Ge with 2 bonds), which may hold some of the charge, and may be rarer in a real film.", "At the lowest site in cell 3, the guest binds to or undoes a flaw of the cell's own (Se with 1 bonds), which may hold some of the charge, and may be rarer in a real film."]}, "run_times": ["further relaxations at one charge, in r²SCAN at the searches' cutoff, in our DFT code, 3 runs (103 atoms): 78 to 113 s each on one H100.", "a stretch of the search for hops, in r²SCAN at the searches' cutoff, in our DFT code, 3 runs (103 atoms): 614 to 830 s each on one H100.", "single points in r²SCAN, with the search for lower states, in our DFT code, 8 runs (102 to 103 atoms): 459 to 1,222 s each on 8 vCPUs (AMD EPYC 9755).", "single points in r²SCAN, then r²SCAN+rVV10, then PBEsol, with the search for lower states, in our DFT code, 9 runs (103 atoms): 365 to 541 s each on 8 vCPUs (AMD EPYC 9755).", "single points in HSE06, then DD-PBE0, with the search for lower states, in our DFT code, 9 runs (103 atoms): 50 to 62 s each on one H100.", "relaxations of the film with the guest taken out, in r²SCAN at the searches' cutoff, in our DFT code, 3 runs (102 atoms): 317 to 593 s each on 4 vCPUs (AMD EPYC 9755)."]}